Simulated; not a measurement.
{"formula": "Mg2Cu5Zn5", "space_group": "Pmmm", "property": "optical response and colour of a metal", "method": {"name": "r²SCAN", "program": "dft", "known_error": "In our tests on 21 metals, its reflectance near 633 nm missed the measured one by 4 percentage points in the median, but by 19 to 28 in copper, TiN and AuAl₂, and in an earlier test by 38 in VN."}, "notes": ["The spectrum is that of independent particles, without local fields or spin–orbit coupling. The free electrons' damping isn't calculated, but taken as 0.1 eV. The transitions between bands are smeared by 0.1 eV, and their lifetimes, which would smooth peaks and dips, are left out.", "A reflectance is a flat surface's at normal incidence, and the colour is that of its mirror reflection in daylight. They and ε are means over polarisations. The film is free-standing and has that mean ε, and the sunlight is AM1.5G. The sphere is far smaller than the wavelength, and a value for a range is a mean over photon energy. The dip is the lowest clear local minimum from 390 to 750 nm, and its place is only rough.", "r²SCAN puts the filled d bands of Cu too high, so any transitions from them begin too low, in a true metal by some tenths of an eV.", "The lowest plasmon is taken as the first energy at which ε₁ rises through zero with an ε₂ under 2, or under 5 if that zero is sharp. The strongest peak of energy loss can lie far higher. Over 8 eV ε₁ often grazes zero, so the plasmon can be many eV wide, and another zero could have counted. Its energy hasn't been tested against measurement."], "values": {"unscreened_plasma_energy_of_free_electrons_eV": 7.12, "least_unscreened_plasma_energy_over_polarisations_eV": 6.56, "polarisation_of_plasmon_and_onset": "along a", "lowest_plasmon_eV": 12.11, "interband_onset_eV": null, "reflectance_percent": {"450 nm": 62, "550 nm": 78, "633 nm": 77, "650 nm": 77}, "permittivity_at_633_nm": {"ε1": -19, "ε2": 17}, "dip_in_reflectance": {"wavelength_nm": 410, "reflectance_percent": 52}, "interband_ε2": {"0.5 eV": 39, "0.75 eV": 47, "1 eV": 37, "1.25 eV": 26, "1.5 eV": 23, "2 eV": 15, "3 eV": 8.5, "5 eV": 4.1}, "plasmonic_quality_−ε1/ε2_at_633_nm": 1.2, "colour_CIELAB": {"L*": 90, "a*": -5, "b*": 12, "C*": 13}, "sunlight_absorbed_by_an_opaque_piece_percent": 23, "daylight_through_a_10_nm_film_percent": 28, "width_of_hyperbolic_range_eV": 0.0, "absorption_of_a_small_sphere_in_water_um2_per_um3": {"400 to 700 nm": 20, "700 to 1350 nm": 2.7}, "mean_interband_ε2_from_800_to_2500_nm": 35}, "structure": {"cell": {"a": 4.107, "b": 4.971, "c": 8.533}, "sites": [["Mg", "1a", 0, 0, 0], ["Mg", "1g", 0, 0.5, 0.5], ["Cu", "1d", 0.5, 0, 0.5], ["Cu", "2q", 0, 0, 0.3358], ["Cu", "2r", 0, 0.5, 0.1663], ["Zn", "1f", 0.5, 0.5, 0], ["Zn", "4v", 0.5, 0.2501, 0.2553]], "relaxed_in": "r²SCAN", "starting_structure": "a calculated one from the Alexandria database"}, "ground_state": {"method": "r²SCAN", "program": "dft", "energy_above_hull_meV_per_atom": 59, "magnetic_order": "none"}, "notes_on_the_results": {"notes": ["The free electrons' plasma energy is 7.12 eV (8.0 along a, 6.6 along b and 6.7 along c). The plasmon is given for light polarised along a, where the crystal conducts best. With the transitions between bands, the lowest plasmon lies at 12.11 eV, where that polarisation's ε₁ rises through zero and ε₂, with the free electrons' part, is 0.91.", "Up to 8 eV, the mean ε₂ of the transitions between bands has a local peak of 9.6 at 3.3 eV. For light polarised along a, the ε₂ of the transitions between bands is already over 1 at 0.3 eV, the lowest energy that is looked at, so no onset is given. A clear window, in which it stays under 1 just above the plasmon, is looked for only where the plasmon lies under 5 eV.", "At 633 nm, depending on the polarisation, it reflects 78% along a, 77% along b and 75% along c, a contrast of 2 points by the unrounded values.", "The absorption of a small sphere of it in water has no strong, clear peak between 0.5 and 5 eV, but rises to 130 μm² per μm³ by 5 eV. The sphere's plasmon needs ε₁ near −3.5 and a small ε₂."]}, "run_times": {"this_property": ["r²SCAN single point with independent-particle optics (12 atoms, 336 k-points, 168-point k-mesh for the optics, 144 bands, k·p interpolation between the k-points): 2.0 min on 4 vCPUs (Intel Xeon)."]}}